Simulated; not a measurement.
{"formula": "C10H10BiN11", "space_group": "Cmc2_1", "property": "effective masses", "method": {"name": "r²SCAN+rVV10 without spin–orbit coupling or phonons, as the bare bands' conductivity masses, averaged over each edge's carriers at 300 K", "program": "The DFT code and BoltzTraP2 26.3.1"}, "notes": ["A carrier's mass is the harmonic mean over directions.", "The distance to the next band is the least at one k-point, among the states within 0.1 eV of the edge.", "A density-of-states mass gives the effective density of states at 300 K, and can lie under the conductivity mass where a band isn't parabolic.", "Spin–orbit coupling on its heavy atoms can change the masses markedly.", "Values are capped at 50 mₑ. A heavier mass is only rough, and the interpolation's noise can make it far too light.", "Coordinates of k are in the reciprocal axes of the conventional cell.", "The remaining notes are on the crystal's structure and ground state.", "r²SCAN makes azides too stable beside N₂. So an azide can seem stable though the real one would release energy by giving off N₂.", "Without spin–orbit coupling, the gap in r²SCAN+rVV10 of a compound of Pb, Bi or Po can be far wider than the real one, as it is in PbTe and Bi₂Te₃.", "With spin–orbit coupling a gap in r²SCAN+rVV10 is usually too narrow, so it needn't be nearer the real one than the gap without."], "caution": "Some of these results are doubtful; see the notes after them.", "values": {"electron_mass_mₑ": 8.4, "electron_masses_by_direction_mₑ": {"along c": 4.7, "along b": 8.1, "along a": 48}, "electron_density_of_states_mass_mₑ": 6.0, "effective_density_of_conduction_states_at_300_K_per_cm3": 3.6e+20, "conduction_bottom_at": "zone-boundary point k = (1, 0, 0)", "distance_to_the_next_conduction_band_eV": 0.0, "hole_mass_mₑ": 5.3, "hole_masses_by_direction_mₑ": {"along b": 3.0, "along c": 4.5, "along a": "over 50"}, "hole_density_of_states_mass_mₑ": 8.6, "effective_density_of_valence_states_at_300_K_per_cm3": 6.4e+20, "valence_top_at": "near k = (0.11, 0.47, 0.29)", "distance_to_the_next_valence_band_eV": 0.0}, "structure": {"cell": {"a": 21.804, "b": 10.509, "c": 6.215}, "sites": [["Bi", "4a", 0, 0.1356, 0.0114], ["C", "8b", 0.1076, 0.3088, 0.2732], ["C", "8b", 0.1466, 0.2693, 0.9347], ["C", "8b", 0.1609, 0.3703, 0.336], ["C", "8b", 0.2015, 0.3286, 0.9853], ["C", "8b", 0.2088, 0.3804, 0.1897], ["N", "4a", 0, 0.2605, 0.705], ["N", "4a", 0, 0.3743, 0.7362], ["N", "4a", 0, 0.4829, 0.7556], ["N", "8b", 0.0652, 0.0062, 0.8066], ["N", "8b", 0.1007, 0.2596, 0.0764], ["N", "8b", 0.115, 0.0209, 0.3766], ["N", "8b", 0.1628, 0.0489, 0.4377], ["H", "8b", 0.0695, 0.2971, 0.384], ["H", "8b", 0.1386, 0.2273, 0.7773], ["H", "8b", 0.1644, 0.4091, 0.4968], ["H", "8b", 0.238, 0.3349, 0.8678], ["H", "8b", 0.2513, 0.4277, 0.233]], "relaxed_in": "r²SCAN+rVV10", "starting_structure": "a measured one from the Crystallography Open Database"}, "ground_state": {"method": "r²SCAN+rVV10", "program": "dft", "energy_above_hull_meV_per_atom": 345, "magnetic_order": "none"}, "notes_on_the_results": {"notes": ["Holes, whose edge lies at a point near k = (0.11, 0.47, 0.29): 2.98 mₑ along b, 4.45 along c and 140 along a, with a harmonic mean of 5.29. Their density-of-states mass, with all bands and valleys, is 8.65 mₑ. At the edge's own wavevector, the next band lies 0.13 eV lower. Among the states within 0.1 eV of the edge, that vertical distance falls to zero.", "A check of the slopes at some points suggests that the interpolation makes the holes about 8% too heavy."], "on_the_method": {"known_error": "We have no test on crystals of molecules or on bands as narrow as its electrons' and holes', whose masses depend strongly on the functional, and whose real carriers often hop as small polarons."}}, "run_times": {"this_property": ["r²SCAN+rVV10 single point with band energies, 7 runs (64 atoms, 16 k-points): from 20 s (bands at 1 k-point) to 4.0 min (bands at 223 k-points) on 16 vCPUs (Intel Xeon), summing to 17 min.", "BoltzTraP2, band interpolation and Boltzmann transport (64 atoms, 11 bands, 573 irreducible k-points): 20 s on 4 vCPUs (Intel Xeon).", "Together these used 4.5 vCPU-hours."]}}